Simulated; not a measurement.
{"formula": "SrMgSn(PO4)2", "space_group": "P-1", "property": "relaxed structure and formation energy", "method": {"name": "r²SCAN", "program": "dft", "known_error": "On oxides and halides in our tests, it missed measured formation enthalpies by 0.07 eV per atom and volumes by 1% on average. Its competing phases and elements may have used any of our builds. Put on one zero, their energies agreed within 0.13 meV per atom in nine of ten, but about one magnetic run in fifty ended in another state."}, "notes": ["The values with spin–orbit coupling rest on a further run, with no atom moved. All the others leave it out.", "The hull is built from a list of measured and predicted phases of these elements, in the same method. Most of those were relaxed by a learned potential and then loosely by DFT, which in a few left the potential's cell as it was.", "A label such as P1 counts that element's sites, in the structure's order.", "The gap in r²SCAN is typically 20 to 30% too narrow, by our tests."], "caution": "Some of these results are doubtful; see the notes after them.", "structure": {"cell": {"a": 5.393, "b": 8.337, "c": 9.518, "alpha": 110.28, "beta": 106.14, "gamma": 92.78}, "sites": [["Sr", "2i", 0.1065, 0.2588, 0.5049], ["Mg", "2i", 0.3832, 0.6963, 0.8863], ["Sn", "2i", 0.0182, 0.8381, 0.1218], ["P", "2i", 0.1809, 0.5157, 0.2458], ["P", "2i", 0.4484, 0.9821, 0.7361], ["O", "2i", 0.0517, 0.6019, 0.8995], ["O", "2i", 0.1399, 0.7073, 0.2743], ["O", "2i", 0.1621, 0.4877, 0.3921], ["O", "2i", 0.2394, 0.0436, 0.6328], ["O", "2i", 0.312, 0.0631, 0.3198], ["O", "2i", 0.3126, 0.8277, 0.7532], ["O", "2i", 0.4417, 0.4887, 0.2128], ["O", "2i", 0.4144, 0.8671, 0.0988]], "relaxed_in": "r²SCAN", "before_relaxation": {"source": "a calculated one from the Alexandria database", "space_group": "P-1", "cell": {"a": 5.628, "b": 8.412, "c": 9.656, "alpha": 109.77, "beta": 103.94, "gamma": 90.74}, "sites": [["Sr", "2i", 0.0594, 0.2403, 0.4853], ["Mg", "2i", 0.4032, 0.7066, 0.8908], ["Sn", "2i", 0.0362, 0.837, 0.1216], ["P", "2i", 0.1382, 0.4948, 0.2314], ["P", "2i", 0.4516, 0.9923, 0.736], ["O", "2i", 0.0897, 0.6097, 0.9016], ["O", "2i", 0.1088, 0.6896, 0.2646], ["O", "2i", 0.1269, 0.4684, 0.3793], ["O", "2i", 0.2473, 0.0495, 0.6319], ["O", "2i", 0.313, 0.0525, 0.3209], ["O", "2i", 0.33, 0.8389, 0.7576], ["O", "2i", 0.3734, 0.4511, 0.18], ["O", "2i", 0.4389, 0.8591, 0.1051]]}}, "values": {"formation_energy_eV_per_atom": -2.628, "energy_above_hull_meV_per_atom": 46, "cohesive_energy_eV_per_atom": 5.42, "band_gap_eV": 3.97, "gap_is_direct": true, "least_direct_gap_eV": 3.97, "density_g_per_cm3": 3.67, "volume_Å3_per_atom": 14.64, "magnetic_order": "none", "formation_energy_with_spin_orbit_eV_per_atom": -2.626, "band_gap_with_spin_orbit_eV": 3.95, "least_direct_gap_with_spin_orbit_eV": 3.95, "dimensions_of_bonding": 3, "is_polar": false, "nearest_neighbours_Å": {"P–O": 1.51, "Mg–O": 1.92, "Sn–O": 2.09, "Sr–O": 2.5}, "neighbours": {"Sr": "8 O (7 at 2.50 to 2.73 and 1 at 3.09 Å)", "Mg": "4 O at 1.92 to 1.98 Å [MgO₄, with angles of 83 to 140°]", "Sn": "5 O (4 at 2.09 to 2.40 and 1 at 2.95 Å) [1 more O at 3.23 Å]", "P1 and P2": "4 O at 1.51 to 1.58 Å", "O1 and O8": "1 P at 1.56 to 1.58 Å, 1 Mg at 1.97 to 1.98 Å and 1 Sn at 2.22 to 2.40 Å", "O2 and O5": "1 P at 1.54 to 1.56 Å, 1 Sn at 2.09 to 2.28 Å and 1 Sr at 2.50 to 2.73 Å", "O3": "1 P at 1.52 Å and 2 Sr at 2.54 and 2.68 Å", "O4": "1 P at 1.51 Å, 2 Sr at 2.52 and 2.73 Å and 1 Sn at 2.95 Å", "O6": "1 P at 1.53 Å, 1 Mg at 1.92 Å and 1 Sr at 2.68 Å", "O7": "1 P at 1.53 Å, 1 Mg at 1.95 Å and 1 Sr at 3.09 Å"}, "shortest_distances_of_other_pairs_Å": {"Sn–P": 2.89, "Sr–P": 3.27, "Mg–Sn": 3.34, "Sr–Sn": 3.98, "Sr–Mg": 4.0}, "lowest_mixture_of_other_formulas": [{"formula": "SrMg3(P2O7)2", "space_group": "P2_1/c", "share_of_atoms": 0.564, "formation_energy_eV_per_atom": -2.845, "structure_is_by_analogy": true}, {"formula": "Sr2SnO(PO4)2", "space_group": "C2/c", "share_of_atoms": 0.359, "formation_energy_eV_per_atom": -2.779, "structure_is_by_analogy": true}, {"formula": "SnO2", "space_group": "P4_2/mnm", "share_of_atoms": 0.038, "formation_energy_eV_per_atom": -1.869, "structure_is_from": "the Materials Project"}, {"formula": "Sn", "share_of_atoms": 0.038}], "energy_above_that_mixture_meV_per_atom": 46}, "notes_on_the_results": {"notes": ["DFT reaches this structure both by itself and after a learned potential has taken the relaxation's first steps. No distortion of lower symmetry was looked for, except any that an order of spins or orbitals brings, so the crystal may be unstable against one.", "The crystal's relaxation moved far from the starting structure.", "Through its 8 O, Sr shares edges with 2 Sr, 2 Sn and 2 P, and corners with 2 Mg and 4 P. Through its 4 O, Mg shares an edge with 1 Sn, and corners with 2 Sr and 4 P. Through its 5 O, Sn shares edges with 2 Sr, 1 Mg and 1 P, and corners with 3 P. Through its 4 O, P1 shares an edge with 1 Sr, and corners with 2 Sr, 2 Mg and 2 Sn. Through its 4 O, P2 shares edges with 1 Sr and 1 Sn, and corners with 2 Sr, 2 Mg and 1 Sn.", "The formation energy is relative to fcc Sr (ferromagnetic in r²SCAN, unlike the real metal; the moments lower that metal by about 8 meV per Sr atom), hcp Mg, grey Sn, black P (measured enthalpies usually start from red P or else from white P, which lies higher) and O₂ molecules.", "No moments survive from a start with parallel spins.", "The band gap is direct, at the zone-boundary point k = (0.5, −0.5, 0). Here k is in the reciprocal axes of the conventional cell."]}, "run_times": {"relaxation_and_ground_state": ["The learned potential PET-MAD, first guess at the structure, which DFT may not use (26 atoms): 15 s on 4 vCPUs (Intel Xeon).", "r²SCAN single point, 3 runs (26 atoms): from 15 s (36 k-points, spin-polarised) to 28 s (112 k-points) on 16 vCPUs (AMD EPYC), summing to 63 s.", "r²SCAN single point (26 atoms, 16 k-points): 12 s on 4 vCPUs (AMD EPYC).", "r²SCAN relaxation, 3 runs (26 atoms): from 11 s (16 k-points, 2 steps) to 27 s (36 k-points, 9 steps) on 16 vCPUs (AMD EPYC), summing to 56 s.", "r²SCAN single point with band energies, 3 runs (26 atoms, 36 k-points): from 12 s (bands at 15 k-points) to 30 s (bands at 114 k-points) on 16 vCPUs (AMD EPYC), summing to 57 s.", "r²SCAN+SOC single point with band energies (26 atoms, 16 k-points, bands at 11 k-points): 20 s on 16 vCPUs (AMD EPYC).", "Together these used 54 vCPU-minutes."]}}